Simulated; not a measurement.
{"formula": "SrLaAuSi3", "space_group": "Fmmm", "property": "plasma frequency and Fermi velocity", "method": {"name": "r²SCAN", "program": "The DFT code and BoltzTraP2 26.3.1", "known_error": "In our tests on 28 metals, its plasma frequencies missed the measured ones by 13% in the median and were mostly too high, most of all in the magnets Fe and FeSn, at 1.7 and 2.6 times the measured."}, "notes": ["BoltzTraP2 interpolated the bands from 320 irreducible k-points. The sums over the Fermi surface are at 300 K, without spin–orbit coupling. The plasma frequency is Drude's, unscreened. All electrons are taken to have one mean free path λ, which isn't calculated. Correlations that make electrons heavier are left out."], "structure": {"cell": {"a": 8.333, "b": 9.093, "c": 14.487}, "sites": [["Sr", "8f", 0.25, 0.25, 0.25], ["La", "8h", 0, 0.2428, 0], ["Au", "8i", 0, 0, 0.3325], ["Si", "8i", 0, 0, 0.1622], ["Si", "16n", 0.2466, 0, 0.0809]], "relaxed_in": "r²SCAN", "starting_structure": "a calculated one from the Open Quantum Materials Database"}, "values": {"plasma_frequency_eV": 2.94, "rms_fermi_velocity_1e5_m_per_s": 4.28, "resistivity_times_mean_free_path_1e-16_ohm_m2": 25.6, "lowest_plasma_frequency_eV": 2.44, "highest_plasma_frequency_eV": 3.18, "resistivity_times_mean_free_path_along_best_axis_1e-16_ohm_m2": 21.5, "resistivity_times_mean_free_path_along_worst_axis_1e-16_ohm_m2": 37.8}, "ground_state": {"method": "r²SCAN", "program": "dft", "energy_above_hull_meV_per_atom": 0, "magnetic_order": "none"}, "notes_on_the_results": {"notes": ["The plasma frequency is 3.18 eV along c, 3.15 along a and 2.44 along b, with a root mean square of 2.94. On their own k-mesh, these sums have 0.42 states per eV and atom at the Fermi level.", "The resistivity times λ is 21.5 × 10⁻¹⁶ Ω m² along c, 22.6 along a and 37.8 along b, with a harmonic mean of 25.6."]}, "run_times": {"this_property": ["r²SCAN single point with band energies, 5 runs (12 atoms, 189 k-points): from 10 s (bands at 62 k-points) to 30 s (bands at 320 k-points) on 16 vCPUs (AMD EPYC), summing to 1.8 min.", "BoltzTraP2, band interpolation and Boltzmann transport, 3 runs (12 atoms, 4 bands): from 3 s (62 irreducible k-points) to 4 s (320 irreducible k-points) on 4 vCPUs (AMD EPYC), summing to 11 s.", "Together these used 30 vCPU-minutes."]}}